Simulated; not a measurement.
{"formula": "C10H12CuN8O", "space_group": "P-1", "property": "effective masses", "method": {"name": "r²SCAN+rVV10 without spin–orbit coupling or phonons, as the bare bands' conductivity masses, averaged over each edge's carriers at 300 K", "program": "The DFT code and BoltzTraP2 26.3.1"}, "notes": ["A carrier's mass is the harmonic mean over directions.", "The distance to the next band is the least at one k-point, among the states within 0.1 eV of the edge.", "The moments are held in their order, which a real crystal may have lost at 300 K. Another order, even of nearly the same energy, can halve or double a heavy mass.", "Values are capped at 50 mₑ. A heavier mass is only rough, and the interpolation's noise can make it far too light.", "Coordinates of k are in the reciprocal axes of the conventional cell.", "The remaining notes are on the crystal's structure and ground state.", "r²SCAN makes azides too stable beside N₂. So an azide can seem stable though the real one would release energy by giving off N₂.", "r²SCAN binds monovalent Cu in oxides too weakly against divalent Cu and the metal, by about 0.1 eV for each Cu atom in our test against measurement. So it makes Cu₂O unstable against CuO and Cu, though the real one is stable.", "Without a U, the gap in r²SCAN+rVV10 of a compound with moments on an open d shell can be several times too narrow.", "r²SCAN+rVV10 can choose the wrong magnetic order, or give one to a crystal that really has none."], "caution": "Some of these results are doubtful; see the notes after them.", "values": {"electron_mass_mₑ": "over 50", "electron_masses_by_direction_mₑ": {"at 17° from a": "over 50", "at 12° from c": "over 50", "at 2° from the normal to the ac plane": "over 50"}, "electron_density_of_states_mass_mₑ": 20, "effective_density_of_conduction_states_at_300_K_per_cm3": 2.3e+21, "conduction_bottom_at": "Γ", "distance_to_the_next_conduction_band_of_its_spin_eV": 1.18, "hole_mass_mₑ": "over 50", "hole_masses_by_direction_mₑ": {"at 6° from c": "over 50", "along a": "over 50", "normal to the ac plane": "over 50"}, "hole_density_of_states_mass_mₑ": 19, "effective_density_of_valence_states_at_300_K_per_cm3": 2e+21, "valence_top_at": "zone-boundary point k = (0.5, 0.5, 0.5)", "distance_to_the_next_valence_band_of_its_spin_eV": 0.22}, "structure": {"cell": {"a": 7.587, "b": 8.427, "c": 10.829, "alpha": 70.95, "beta": 84.2, "gamma": 73.79}, "sites": [["Cu", "2i", 0.1936, 0.2135, 0.447], ["C", "2i", 0.054, 0.6381, 0.7725], ["C", "2i", 0.0658, 0.1005, 0.1188], ["C", "2i", 0.0694, 0.753, 0.9445], ["C", "2i", 0.1367, 0.0924, 0.2344], ["C", "2i", 0.1309, 0.6204, 0.8885], ["C", "2i", 0.3002, 0.0946, 0.7217], ["C", "2i", 0.3671, 0.1008, 0.834], ["C", "2i", 0.3822, 0.3437, 0.5976], ["C", "2i", 0.4432, 0.2357, 0.8264], ["C", "2i", 0.4506, 0.3596, 0.7056], ["O", "2i", 0.2532, 0.9268, 0.5218], ["N", "2i", 0.0591, 0.711, 0.4799], ["N", "2i", 0.0775, 0.221, 0.2877], ["N", "2i", 0.0866, 0.6837, 0.3768], ["N", "2i", 0.1179, 0.6555, 0.2782], ["N", "2i", 0.3084, 0.2137, 0.6053], ["N", "2i", 0.422, 0.2534, 0.3452], ["N", "2i", 0.4299, 0.2891, 0.2285], ["N", "2i", 0.4411, 0.3235, 0.1164], ["H", "2i", 0.0957, 0.5383, 0.7252], ["H", "2i", 0.1167, -0.0082, 0.0811], ["H", "2i", 0.1247, 0.7394, 0.0371], ["H", "2i", 0.187, 0.8478, 0.5105], ["H", "2i", 0.2436, -0.018, 0.2869], ["H", "2i", 0.2363, 0.5046, 0.9353], ["H", "2i", 0.2377, -0.0067, 0.7228], ["H", "2i", 0.3688, 0.8554, 0.5668], ["H", "2i", 0.3591, 0.0003, 0.9252], ["H", "2i", 0.384, 0.4364, 0.5013], ["H", "2i", 0.4925, 0.2471, 0.9129], ["H", "2i", 0.5069, 0.4681, 0.6952]], "relaxed_in": "r²SCAN+rVV10", "starting_structure": "a measured one from the Crystallography Open Database"}, "ground_state": {"method": "r²SCAN+rVV10", "program": "dft", "energy_above_hull_meV_per_atom": 299, "magnetic_order": "antiferromagnetic", "kind_of_order_is_decided_in_this_method": false}, "notes_on_the_results": {"notes": ["The conduction band comes within 0.02 eV of its bottom at a point near k = (−0.25, 0.27, 0.53) too.", "Electrons, whose edge lies at Γ: 110 mₑ at 17° from a, 230 at 12° from c and 7700 at 2° from the normal to the ac plane, with a harmonic mean of 220. Their band comes within 0.02 eV of that edge at a point near k = (−0.25, 0.27, 0.53), where the gap counts as direct. Their density-of-states mass, with all bands and valleys, is 20.3 mₑ. At the edge's own wavevector, the next band of its spin lies 1.20 eV higher. Among the states within 0.1 eV of the edge, that vertical distance falls to about 1.18 eV.", "The valence band comes within 0.02 eV of its top at a point near k = (−0.25, 0.27, 0.53) too.", "Holes, whose edge lies at the zone-boundary point k = (0.5, 0.5, 0.5): 51 mₑ at 6° from c, 80 along a and 400 normal to the ac plane, with a harmonic mean of 86. Their band comes within 0.02 eV of that edge at a point near k = (−0.25, 0.27, 0.53), where the gap counts as direct. Their density-of-states mass, with all bands and valleys, is 18.6 mₑ. At the edge's own wavevector, the next band of its spin lies 0.30 eV lower. Among the states within 0.1 eV of the edge, that vertical distance falls to about 0.22 eV.", "HSE06 puts the conduction bottom at zone-boundary point k = (0.5, 0, 0.5), so the electrons' masses may differ from these.", "HSE06 puts the valence top at zone-boundary point k = (0, 0, 0.5), so the holes' masses may differ from these.", "The gap of these bands, 1.46 eV, is well under HSE06's, 3.22, but HSE06 can overstate the gaps of such compounds, so either may be the nearer.", "The remaining notes are on the crystal's structure and ground state.", "Its volume ends 7% smaller than in the measured structure from which it began. The calculation leaves out thermal and zero-point expansion.", "The magnetic order is undecided, since the lowest states are too close to rank with confidence.", "The gap depends on the order: in r²SCAN+rVV10 and on the same k-points, another state, with a net moment of 1.0 μB per formula unit, has a gap that is 0.05 eV narrower."], "on_the_method": {"known_error": "We have no test on magnets or on crystals of molecules or on bands as narrow as its electrons' and holes', whose masses depend strongly on the functional, and whose real carriers often hop as small polarons."}}, "run_times": {"this_property": ["r²SCAN+rVV10 single point with band energies, 5 runs (64 atoms, 75 k-points, spin-polarised): from 2.4 min (bands at 2 k-points) to 7.6 min (bands at 320 k-points) on 16 vCPUs (Intel Xeon), summing to 22 min.", "BoltzTraP2, band interpolation and Boltzmann transport (64 atoms, 10 bands, 58 irreducible k-points): 3 s on 4 vCPUs (AMD EPYC).", "Together these used 5.9 vCPU-hours."]}}